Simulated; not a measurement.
{"material": "VPt₂ on 3C-SiC(110)", "family": "contacts to silicon carbide", "design": {"semiconductor": "3C-SiC", "face": "(110)", "contact": "VPt2"}, "name": "VPt₂ on 3C-SiC(110)", "semiconductor": "3C-SiC", "semiconductor_face": "(110)", "contact": "VPt2", "contact_structure": "relaxed from COD 1538092", "contact_space_group": "Immm", "spin": "none, so any magnetic order is left out", "terminating_element": null, "segregated_element": null, "method": "Periodic cells of alternating semiconductor and contact, each with two interfaces and its own orientation of the contact, which takes the strain. The learned potential PET-MAD chose each cell's endings and arrangement. Our DFT code then relaxed all but the semiconductor's middle in r²SCAN (PAW, 480 eV). A barrier joins r²SCAN's Fermi level to the bulk's HSE06 band edges through the electrostatic potential in that middle, with spin–orbit coupling in the valence edge. It and the interface energy are means of the cell's two interfaces. The interface energy is against the bulk semiconductor and the strained contact, whose strain energy is the learned potential's, at the chemical potentials given, which are in the middle of any range that is left free, and against the pure element for any added atoms. That with no reservoir has each cell at the potentials that favour it least, of those that the two crystals allow. A relaxation has settled once its forces are under 0.12 eV/Å and the next step promises under 0.03 eV, or once they are under 0.35 eV/Å and two steps have gained under 0.03 eV.", "check_against_measurements": {"summary": "This method failed its comparison with measurements on such contacts. Against 8 published barriers of cleanly laid or reacted contacts on bare 6H-SiC, it was 0.39 eV off (root mean square), and 0.18 eV too high on average. Seven more, on oxygen-covered 3C-SiC, were 0.71 eV too low. Over all 15, the difference between two contacts was 0.51 eV off, which is worse than the 0.41 eV of predicting none, and had the right sign in only 12 of 23 pairs that differ by 0.2 eV or more. Most compounds, and interface energies, are unchecked. The calculated gaps are 0.11 to 0.14 eV under the measured ones in Hara's thesis (Kyoto University). So these values are this method's, and aren't known to be a real contact's.", "properties": {}}, "notes": ["with one cell, the barrier is that of the arrangement found, and another search could give a different one", "every interface is clean and at 0 K; the search lets the outer 3 to 4 Å of each crystal mix, which for a reactive metal can take up most or all of the contact, as that may be only 11 Å thick", "the search is short and can miss the lowest arrangement, and the barriers have no image lowering or band bending", "the k-mesh is shifted to leave out the zone's centre, so states at a band's very edge aren't sampled; a negative barrier means that the Fermi level lies in the band, and its size is rough", "VASP supplied the band edges' small steps from the k-mesh to the true extrema, and the spin–orbit shift"], "electron_barrier_eV": 0.66, "hole_barrier_eV": 1.56, "hse06_band_gap_eV": 2.22, "interface_energy_J_per_m2": 1.1, "interface_energy_with_no_reservoir_J_per_m2": 2.25, "values_are": "means over the cells", "cells_without_a_result": 0, "barrier_standard_error_eV": 0.27, "barrier_standard_error_is": "from the 0.27 eV by which such a contact's cells usually scatter", "chemical_potentials_against_the_elements_eV": {"Si": -0.36, "C": -0.36, "V": -0.9, "Pt": -0.45}, "cells": [{"contact_face": "(001)", "contact_strains_percent": [-0.7, -2.0], "area_angstrom2": 40.2, "formula": "C36Pt32Si42V12", "electron_barrier_eV": 0.66, "hole_barrier_eV": 1.56, "interface_energy_J_per_m2": 1.1, "k_mesh": [6, 4, 1], "largest_force_eV_per_angstrom": 0.059, "relaxation_settled": true, "thickest_mixed_layer_angstrom": 0.0, "contact_atoms": 44, "contact_atoms_over_3.6_angstrom_from_the_semiconductors": 32, "structure_from_the_learned_potential": {"lattice_angstrom": [[3.079, 4.354, 0.0], [-6.157, 4.354, 0.0], [-1.546, 2.166, 37.4]], "species": ["V", "V", "V", "V", "Pt", "Pt", "Pt", "Pt", "Pt", "Pt", "Pt", "Pt", "Si", "Si", "Si", "Si", "C", "Si", "C", "Si", "C", "Si", "C", "Si", "C", "Si", "C", "Si", "C", "Si", "C", "Si", "C", "Si", "C", "Si", "C", "Si", "C", "Si", "C", "Si", "C", "Si", "C", "Si", "C", "Si", "C", "Si", "C", "Si", "C", "Si", "C", "Si", "C", "Si", "C", "Si", "C", "Si", "C", "Si", "C", "Si", "C", "Si", "C", "Si", "Si", "C", "C", "Si", "C", "C", "Si", "C", "Si", "Si", "C", "C", "Si", "C", "C", "Si", "Si", "Si", "Si", "Si", "Pt", "Pt", "Pt", "Pt", "Pt", "Pt", "Pt", "Pt", "V", "V", "V", "V", "Pt", "Pt", "Pt", "Pt", "Pt", "Pt", "Pt", "Pt", "V", "V", "V", "V", "Pt", "Pt", "Pt", "Pt", "Pt", "Pt", "Pt", "Pt"], "cartesian_positions_angstrom": [[-4.563, 5.758, -13.047], [-3.026, 7.938, -13.024], [0.071, 5.765, -12.885], [-1.47, 3.583, -12.86], [0.978, 3.552, -11.627], [-3.936, 3.607, -11.654], [-2.44, 5.804, -11.476], [-0.561, 1.388, -11.46], [0.036, 5.717, -10.199], [-3.015, 7.78, -9.206], [-3.198, 3.942, -9.137], [0.161, 3.24, -9.116], [-1.745, 5.891, -8.719], [-4.483, 5.946, -8.606], [-1.646, 2.058, -8.511], [-0.008, -0.004, -6.987], [-1.563, 1.087, -6.915], [0.008, 4.31, -6.966], [-1.518, 5.424, -6.893], [-3.074, 4.378, -6.847], [-4.621, 5.422, -6.823], [-1.536, 6.537, -5.399], [-3.069, 3.241, -5.375], [-4.626, 6.546, -5.37], [-3.084, 7.618, -5.42], [-1.533, 2.17, -5.383], [-0.005, 3.261, -5.394], [-3.079, 4.354, -3.848], [-1.539, 5.442, -3.848], [-6.157, 4.354, -3.848], [-4.618, 5.442, -3.848], [0.0, 4.354, -3.848], [-1.539, 1.088, -3.848], [-1.539, 6.531, -2.309], [-3.079, 3.265, -2.309], [-4.618, 6.531, -2.309], [-3.079, 7.619, -2.309], [-1.539, 2.177, -2.309], [0.0, 3.265, -2.309], [-3.079, 4.354, -0.77], [-1.539, 5.442, -0.77], [-6.157, 4.354, -0.77], [-4.618, 5.442, -0.77], [0.0, 4.354, -0.77], [-1.539, 1.088, -0.77], [-1.539, 6.531, 0.77], [-3.079, 3.265, 0.77], [-4.618, 6.531, 0.77], [-3.079, 7.619, 0.77], [-1.539, 2.177, 0.77], [0.0, 3.265, 0.77], [-3.079, 4.354, 2.309], [-1.539, 5.442, 2.309], [-6.157, 4.354, 2.309], [-4.618, 5.442, 2.309], [0.0, 4.354, 2.309], [-1.539, 1.088, 2.309], [-1.539, 6.531, 3.848], [-3.079, 3.265, 3.848], [-4.618, 6.531, 3.848], [-3.079, 7.619, 3.848], [-1.539, 2.177, 3.848], [0.0, 3.265, 3.848], [-3.077, 4.351, 5.388], [-1.54, 5.442, 5.392], [-6.158, 4.353, 5.391], [-4.617, 5.439, 5.387], [-0.001, 4.353, 5.385], [-1.539, 1.087, 5.396], [1.541, 2.179, 6.917], [-1.544, 6.533, 6.934], [0.0, 3.264, 6.918], [-3.076, 3.257, 6.928], [-1.536, 2.174, 6.942], [-3.081, 7.623, 6.937], [-4.608, 5.418, 8.448], [-0.008, 4.364, 8.447], [-1.543, 5.434, 8.473], [-3.073, 4.345, 8.46], [0.003, 0.006, 8.485], [-1.545, 1.084, 8.506], [-0.002, 3.238, 9.901], [1.546, 2.196, 9.924], [-3.056, 7.596, 9.974], [-3.101, 3.262, 9.994], [-1.53, 6.484, 10.045], [-1.548, 2.17, 10.073], [-3.185, 4.237, 11.589], [0.14, 3.765, 11.683], [-3.286, 8.057, 11.803], [-1.374, 5.411, 12.194], [-4.743, 6.118, 12.219], [-1.476, 1.244, 12.29], [-4.579, 3.538, 13.276], [-2.108, 3.56, 14.544], [2.18, 3.619, 14.561], [-0.569, 5.723, 14.709], [0.682, 1.425, 14.739], [-4.556, 3.578, 15.967], [-3.016, 5.75, 15.946], [-1.492, 1.398, 16.101], [0.051, 3.572, 16.126], [2.392, 3.556, 17.314], [-0.739, 5.772, 17.37], [0.849, 1.38, 17.381], [-2.28, 3.596, 17.313], [-3.022, 5.753, 18.897], [0.055, 3.578, 18.881], [-4.562, 3.576, 18.907], [-1.485, 1.401, 18.876], [-2.251, 3.572, 20.242], [0.819, 1.402, 20.24], [-0.712, 5.748, 20.24], [2.36, 3.578, 20.24], [-3.024, 5.752, 21.584], [0.055, 3.576, 21.603], [-4.564, 3.574, 21.573], [-1.485, 1.398, 21.607], [-2.282, 3.596, 23.168], [0.85, 1.379, 23.103], [-0.741, 5.773, 23.112], [2.393, 3.555, 23.17]]}, "structure_relaxed_in_r2scan": {"lattice_angstrom": [[3.079, 4.354, 0.0], [-6.157, 4.354, 0.0], [-1.546, 2.18, 37.355]], "species": ["V", "V", "V", "V", "Pt", "Pt", "Pt", "Pt", "Pt", "Pt", "Pt", "Pt", "Si", "Si", "Si", "Si", "C", "Si", "C", "Si", "C", "Si", "C", "Si", "C", "Si", "C", "Si", "C", "Si", "C", "Si", "C", "Si", "C", "Si", "C", "Si", "C", "Si", "C", "Si", "C", "Si", "C", "Si", "C", "Si", "C", "Si", "C", "Si", "C", "Si", "C", "Si", "C", "Si", "C", "Si", "C", "Si", "C", "Si", "C", "Si", "C", "Si", "C", "Si", "Si", "C", "C", "Si", "C", "C", "Si", "C", "Si", "Si", "C", "C", "Si", "C", "C", "Si", "Si", "Si", "Si", "Si", "Pt", "Pt", "Pt", "Pt", "Pt", "Pt", "Pt", "Pt", "V", "V", "V", "V", "Pt", "Pt", "Pt", "Pt", "Pt", "Pt", "Pt", "Pt", "V", "V", "V", "V", "Pt", "Pt", "Pt", "Pt", "Pt", "Pt", "Pt", "Pt"], "cartesian_positions_angstrom": [[-4.553, 5.749, -13.027], [-3.026, 7.92, -13.0], [0.069, 5.749, -12.858], [-1.471, 3.559, -12.871], [0.958, 3.554, -11.603], [-3.913, 3.609, -11.643], [-2.41, 5.808, -11.442], [-0.538, 1.342, -11.433], [0.064, 5.737, -10.197], [-3.02, 7.79, -9.241], [-3.206, 3.943, -9.154], [0.16, 3.268, -9.102], [-1.765, 5.883, -8.73], [-4.489, 5.97, -8.593], [-1.64, 2.096, -8.476], [-0.007, -0.008, -6.985], [-1.559, 1.084, -6.911], [0.0, 4.322, -6.948], [-1.522, 5.43, -6.895], [-3.074, 4.374, -6.851], [-4.626, 5.416, -6.825], [-1.534, 6.536, -5.399], [-3.069, 3.242, -5.371], [-4.631, 6.544, -5.369], [-3.087, 7.614, -5.42], [-1.531, 2.171, -5.376], [-0.005, 3.263, -5.385], [-3.079, 4.354, -3.848], [-1.539, 5.442, -3.848], [-6.157, 4.354, -3.848], [-4.618, 5.442, -3.848], [0.0, 4.354, -3.848], [-1.539, 1.088, -3.848], [-1.539, 6.531, -2.309], [-3.079, 3.265, -2.309], [-4.618, 6.531, -2.309], [-3.079, 7.619, -2.309], [-1.539, 2.177, -2.309], [0.0, 3.265, -2.309], [-3.079, 4.354, -0.77], [-1.539, 5.442, -0.77], [-6.157, 4.354, -0.77], [-4.618, 5.442, -0.77], [0.0, 4.354, -0.77], [-1.539, 1.088, -0.77], [-1.539, 6.531, 0.77], [-3.079, 3.265, 0.77], [-4.618, 6.531, 0.77], [-3.079, 7.619, 0.77], [-1.539, 2.177, 0.77], [0.0, 3.265, 0.77], [-3.079, 4.354, 2.309], [-1.539, 5.442, 2.309], [-6.157, 4.354, 2.309], [-4.618, 5.442, 2.309], [0.0, 4.354, 2.309], [-1.539, 1.088, 2.309], [-1.539, 6.531, 3.848], [-3.079, 3.265, 3.848], [-4.618, 6.531, 3.848], [-3.079, 7.619, 3.848], [-1.539, 2.177, 3.848], [0.0, 3.265, 3.848], [-3.077, 4.35, 5.389], [-1.542, 5.443, 5.391], [-6.158, 4.353, 5.392], [-4.616, 5.44, 5.388], [-0.002, 4.353, 5.386], [-1.54, 1.087, 5.397], [1.54, 2.181, 6.923], [-1.545, 6.535, 6.935], [-0.001, 3.264, 6.92], [-3.076, 3.257, 6.927], [-1.537, 2.174, 6.947], [-3.082, 7.625, 6.937], [-4.608, 5.421, 8.45], [-0.014, 4.364, 8.448], [-1.546, 5.438, 8.467], [-3.073, 4.345, 8.457], [0.005, 0.008, 8.487], [-1.549, 1.082, 8.512], [-0.009, 3.237, 9.907], [1.544, 2.196, 9.934], [-3.061, 7.606, 9.981], [-3.102, 3.259, 9.996], [-1.54, 6.494, 10.033], [-1.548, 2.169, 10.074], [-3.183, 4.274, 11.559], [0.129, 3.794, 11.674], [-3.306, 8.057, 11.816], [-1.381, 5.442, 12.189], [-4.748, 6.12, 12.24], [-1.481, 1.258, 12.33], [-4.555, 3.56, 13.284], [-2.082, 3.516, 14.524], [2.206, 3.632, 14.534], [-0.59, 5.73, 14.693], [0.702, 1.433, 14.733], [-4.556, 3.572, 15.948], [-3.016, 5.736, 15.966], [-1.492, 1.389, 16.089], [0.059, 3.572, 16.118], [2.394, 3.547, 17.299], [-0.738, 5.768, 17.366], [0.848, 1.373, 17.383], [-2.273, 3.586, 17.297], [-3.019, 5.746, 18.887], [0.056, 3.57, 18.868], [-4.56, 3.57, 18.896], [-1.485, 1.391, 18.865], [-2.252, 3.569, 20.225], [0.817, 1.392, 20.224], [-0.703, 5.747, 20.224], [2.363, 3.572, 20.225], [-3.02, 5.747, 21.563], [0.056, 3.571, 21.582], [-4.56, 3.571, 21.553], [-1.485, 1.392, 21.585], [-2.274, 3.588, 23.151], [0.848, 1.374, 23.065], [-0.74, 5.77, 23.082], [2.393, 3.549, 23.15]]}}], "notes_on_the_results": {"notes": ["the search could add or remove atoms at the chemical potentials given, as if from a reservoir, and the interface energy includes what that gained; had the two crystals been their only source, with pure elements left over, the same cells would give 2.25 J/m², or less if those elements reacted in turn"]}, "run_times": ["structure search with the learned potential PET-MAD (122 atoms): 427 s on 16 vCPUs (Intel Xeon).", "r²SCAN relaxation in our DFT code (122 atoms): 124 s on 16 vCPUs (Intel Xeon).", "r²SCAN single point in our DFT code (122 atoms): 739 s on 16 vCPUs (Intel Xeon)."]}